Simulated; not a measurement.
{"formula": "Pr4CuBr5", "space_group": "C2/m", "property": "Bader charges", "method": {"name": "r²SCAN+rVV10, with Bader's analysis of the density", "program": "our DFT code", "known_error": "In our tests on ten compounds of lanthanides with 4f in the core, our DFT code's charge on the lanthanide was 0.03 to 0.08 e higher than VASP's, and no other element's differed by more."}, "notes": ["Sites are numbered by element in the order of the structure's list, and are given only where an element's atoms differ by 0.05 e or more.", "A Bader charge is not an oxidation state: in a salt it's usually smaller, and in an alloy it also counts how the atoms share the space.", "Our own script averages the atoms' charges, and gives any maximum of the density on a bond between two like atoms of a non-metal or metalloid to those atoms.", "Electrons between the atoms, as in an electride, count as an atom's unless the density has a maximum there.", "The remaining notes are on the crystal's structure and ground state.", "Pr is calculated as trivalent, with its 4f electrons held in the core, so their moment and levels are left out. Its PAW file is pslibrary's, regenerated with an added f projector that was set by agreement with VASP.", "r²SCAN binds monovalent Cu in halides too weakly against divalent Cu and the metal, by 0.3 to 0.5 eV for each Cu atom in our tests against measurement. So it makes the real CuCl, CuBr and CuI unstable, and halides with less Cu too stable."], "values": {"mean_charges_e": {"Pr": 1.5, "Cu": -2.05, "Br": -0.79}, "charges_of_unlike_sites_e": {"Br1": -0.81, "Br2": -0.82, "Br3": -0.75}, "mean_basin_volumes_Å3": {"Pr": 23.3, "Cu": 30.1, "Br": 37.7}}, "structure": {"cell": {"a": 18.49, "b": 4.066, "c": 8.626, "beta": 104.13}, "sites": [["Pr", "4i", 0.1587, 0, 0.0794], ["Pr", "4i", 0.4953, 0, 0.7708], ["Cu", "2a", 0, 0, 0], ["Br", "2c", 0, 0, 0.5], ["Br", "4i", 0.3323, 0, 0.1844], ["Br", "4i", 0.3264, 0, 0.6551]], "relaxed_in": "r²SCAN+rVV10", "starting_structure": "a calculated one from the Alexandria database"}, "ground_state": {"method": "r²SCAN+rVV10", "program": "our DFT code", "energy_above_hull_meV_per_atom": 7, "magnetic_order_without_4f_moments": "none"}, "run_times": {"this_property": ["Our DFT code, r²SCAN+rVV10 single point with Bader charges (10 atoms, 288 k-points): 41 s on 16 vCPUs (Intel Xeon)."]}}